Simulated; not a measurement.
{"material": "GaSe-type AlS on PtS₂, parallel", "series": ["One layer on PtS₂, parallel, on a common lattice: the upper layer changes", "GaSe-type AlS on one layer, parallel, on a common lattice: the lower layer changes"], "method": "Plane-wave PAW DFT in VASP, with static nuclei and a dipole correction, for a free-standing stack. It's relaxed in r²SCAN+rVV10 at 400 eV and 12×12 k-points, and again in each of rev-vdW-DF2, optB86b-vdW and LDA, on that method's own lattice. The layers are strained to one lattice, at which their tensions cancel, so there is no moiré. HSE06-D3(BJ) gives single points on the r²SCAN+rVV10 structures, at 350 eV and 9×9 k-points. Levels are generalised Kohn–Sham ones, on the mesh and the lines of symmetry, or for HSE06 on its mesh and at the main method's edges and valleys. Spin–orbit coupling is left out unless it's named, and starts with spin were tried in r²SCAN+rVV10. Each layer's type of structure is assumed, and it may never have been made in that form. The whole upper layer is shifted along the cell's long diagonal, and at each shift only its mean place in the plane is held. Each stacking keeps its symmetry, which in the hollows is threefold. Barriers and stresses are read from a Fourier series through those energies and slopes. Real bilayers switch by moving their walls, so the barrier gives no coercive field. The FFT grids are set by hand, so that compared runs share them, and VASP warns wherever one is under its accurate size.", "definitions": "In the eclipsed stacking the facing anions lie over each other, and the hollow ones are a third and two thirds of the cell's long diagonal from it. A stacking's letters are its planes' sites from the bottom, with capitals for the anions and a space between layers. Two layers are parallel if the sites run the same way from the first plane of each to its second. The binding energy is against the layers alone on the same lattice, per area of one interface, and a spacing is between the facing planes of atoms. The potential's step is the electrostatic potential in the vacuum above less that below, and so is positive where the dipole points up. An electron's vacuum level is that much higher below than above. The polarisation is the dipole per area, which is ε₀ times the step. The moved electrons are those that cross the middle of a gap as the layers are put together.", "known_errors": ["Against measurements, r²SCAN+rVV10's mean absolute error, as a share of their mean, is 16% for the steps of BN's and four dichalcogenides' parallel stacks of 2 to 6 layers (chiefly Wang et al., arXiv:2108.07659, and Cao et al., arXiv:2407.20303; 14 values, mostly too low; 18% in changes between like cases, with 13 of 16 the right way; mark met); 2.8% for a BN bilayer's steps up to 1.7 GPa (arXiv:2609.30491; 5 values, mostly too high; 13% in changes between like cases, with 10 of 10 the right way; mark met); 6% for the splittings at K between the layers of WSe₂ (2 values; 36% in changes between like cases, with 1 of 1 the right way; mark met); 7% for bilayers' shear modes (10 values, mostly too low; 29% in changes between like cases, with 4 of 4 the right way; mark met); 6% for their breathing modes (7 values, mostly too low; 48% in changes between like cases, with 5 of 5 the right way; mark met); 51% for a shear wall's width in WS₂ (Weston et al., arXiv:1911.12664, who don't define it; 1 value, too high; mark missed); 0.3% for hexagonal layers' lattice constants, against their bulk crystals' (11 values, mostly too high; 2.2% in changes between like cases, with 53 of 53 the right way; mark met); 1.6% for the distances between layers' middles, against their bulk crystals' (13 values, mostly too high; 3.4% in changes between like cases, with 67 of 67 the right way; mark met). The marks are our own, and were set beforehand.", "Barriers and binding energies weren't checked against measurements. In an early sample of these bilayers, the bridge's energy differs from the RPA's by 6% (40 cases, and 30% at worst) in r²SCAN+rVV10, and by 77% (40 cases, mostly above, and 124% at worst) in HSE06-D3(BJ). Neither the RPA nor HSE06-D3(BJ) has its own spacings, on which that energy depends steeply.", "The LDA has no long-range dispersion. Its binding energies in an early sample of bilayers differ from r²SCAN+rVV10's by 34% (144 cases, mostly below, and 50% at worst).", "In an early sample, Quantum ESPRESSO differs from VASP by 7% (47 cases, mostly below, and at worst −9.9 against +1.9 mV) in the step, and 11% (56 cases, mostly below, and 18% at worst) in the bridge's energy. Each such percentage is the sum of the differences' sizes over the sum of the values'. A later case can differ by more than the sample's worst.", "A Janus layer's own step differs between the codes through Quantum ESPRESSO's potentials, which were made for PBE. In one MoSSe layer its step is 11% under VASP's with PseudoDojo's and 5% over with SG15's, while harder potentials move VASP's by under 2%.", "Band edges and gaps weren't checked against measurements. These methods' gaps, HSE06's included, are usually under a free layer's quasiparticle gap."], "layers_from_the_bottom": [{"layer": "PtS₂", "structure": "octahedral (T)", "r²SCAN+rVV10": {"own_lattice_constant_A": 3.527, "strain_percent": 0.41, "size_of_its_own_step_V": 0.0}}, {"layer": "GaSe-type AlS", "structure": "of GaSe's type", "r²SCAN+rVV10": {"own_lattice_constant_A": 3.557, "strain_percent": -0.42, "size_of_its_own_step_V": 0.0}}], "symmetry": "The two hollow stackings aren't related by symmetry, so they can differ in energy, and their dipoles needn't be opposite.", "lattice_constant_A": {"r²SCAN+rVV10": 3.542, "rev-vdW-DF2": 3.556, "optB86b-vdW": 3.553, "LDA": 3.516}, "binding_energy_in_the_lower_hollow_meV_per_A2": {"r²SCAN+rVV10": 16.28, "LDA": 9.95}, "stackings": {"first hollow": {"sites": "AbC AbbA", "spacing_A": {"r²SCAN+rVV10": 3.102, "rev-vdW-DF2": 2.98, "optB86b-vdW": 2.999, "LDA": 2.836}, "potential's_step_mV": {"r²SCAN+rVV10": 227.5, "rev-vdW-DF2": 275.9, "optB86b-vdW": 260.9, "LDA": 331.9, "HSE06-D3(BJ)": 165.5}, "upward_force_left_on_the_upper_layer_eV_per_A_per_cell": {"HSE06-D3(BJ)": -0.087}, "electrons_moved_up_1e12_per_cm2": {"r²SCAN+rVV10": [-6.28]}, "shear_mode_of_rigid_layers_per_cm": {"r²SCAN+rVV10": 19.6, "rev-vdW-DF2": 21.7, "optB86b-vdW": 21.2, "LDA": 24.0}, "breathing_mode_of_rigid_layers_per_cm": {"r²SCAN+rVV10": 32.5, "rev-vdW-DF2": 33.6, "optB86b-vdW": 33.4, "LDA": 32.7}, "gap_eV": {"r²SCAN+rVV10": 1.714, "rev-vdW-DF2": 1.484, "rev-vdW-DF2 with spin–orbit coupling": 1.435, "optB86b-vdW": 1.511, "LDA": 1.448, "HSE06": 2.294}, "valence_and_conduction_edges_against_the_vacuum_above_eV": {"r²SCAN+rVV10": [-6.123, -4.408], "rev-vdW-DF2": [-5.997, -4.513], "rev-vdW-DF2 with spin–orbit coupling": [-5.946, -4.511], "optB86b-vdW": [-5.981, -4.47], "LDA": [-5.853, -4.405], "HSE06": [-6.495, -4.201]}, "their_places": {"r²SCAN+rVV10": ["0.27 of the way from Γ to K, with 58% and 42% on the layers from the bottom", "0.46 of the way from Γ to M, with 98% and 2% on the layers from the bottom"], "rev-vdW-DF2 with spin–orbit coupling": ["0.30 of the way from Γ to K, with 72% and 28% on the layers from the bottom", "0.46 of the way from Γ to M, with 97% and 3% on the layers from the bottom"], "HSE06": ["0.27 of the way from Γ to K, with 51% and 49% on the layers from the bottom", "0.46 of the way from Γ to M, with 98% and 2% on the layers from the bottom"]}}, "second hollow": {"sites": "AbC BccB", "energy_over_the_first_hollow_meV_per_cell": {"r²SCAN+rVV10": -0.35, "optB86b-vdW": 5.46, "LDA": 4.73, "HSE06-D3(BJ)": 9.29}, "spacing_A": {"r²SCAN+rVV10": 3.175, "rev-vdW-DF2": 3.091, "optB86b-vdW": 3.098, "LDA": 2.987}, "potential's_step_mV": {"r²SCAN+rVV10": 119.7, "rev-vdW-DF2": 140.4, "optB86b-vdW": 132.3, "LDA": 148.7, "HSE06-D3(BJ)": 70.1}, "upward_force_left_on_the_upper_layer_eV_per_A_per_cell": {"HSE06-D3(BJ)": -0.087}, "electrons_moved_up_1e12_per_cm2": {"r²SCAN+rVV10": [-3.4]}, "shear_mode_of_rigid_layers_per_cm": {"r²SCAN+rVV10": 17.9, "rev-vdW-DF2": 17.9, "optB86b-vdW": 17.9, "LDA": 18.7}, "breathing_mode_of_rigid_layers_per_cm": {"r²SCAN+rVV10": 35.0, "rev-vdW-DF2": 36.4, "optB86b-vdW": 36.2, "LDA": 36.5}, "gap_eV": {"r²SCAN+rVV10": 1.692, "rev-vdW-DF2": 1.475, "rev-vdW-DF2 with spin–orbit coupling": 1.438, "optB86b-vdW": 1.502, "LDA": 1.462, "HSE06": 2.274}, "valence_and_conduction_edges_against_the_vacuum_above_eV": {"r²SCAN+rVV10": [-6.209, -4.517], "rev-vdW-DF2": [-6.128, -4.653], "rev-vdW-DF2 with spin–orbit coupling": [-6.085, -4.647], "optB86b-vdW": [-6.103, -4.601], "LDA": [-6.046, -4.584], "HSE06": [-6.571, -4.297]}, "their_places": {"r²SCAN+rVV10": ["0.27 of the way from Γ to K, with 50% and 50% on the layers from the bottom", "0.46 of the way from Γ to M, with 98% and 2% on the layers from the bottom"], "rev-vdW-DF2 with spin–orbit coupling": ["0.30 of the way from Γ to K, with 65% and 35% on the layers from the bottom", "0.46 of the way from Γ to M, with 98% and 2% on the layers from the bottom"], "HSE06": ["0.27 of the way from Γ to K, with 44% and 56% on the layers from the bottom", "0.46 of the way from Γ to M, with 98% and 2% on the layers from the bottom"]}}, "bridge": {"sites": "midway between the hollows", "energy_over_the_first_hollow_meV_per_cell": {"r²SCAN+rVV10": 14.1, "LDA": 18.45, "HSE06-D3(BJ)": 26.04}, "spacing_A": {"r²SCAN+rVV10": 3.249, "LDA": 3.068}, "potential's_step_mV": {"r²SCAN+rVV10": 149.9, "LDA": 199.0, "HSE06-D3(BJ)": 99.2}, "upward_force_left_on_the_upper_layer_eV_per_A_per_cell": {"HSE06-D3(BJ)": -0.083}}, "eclipsed": {"sites": "AbC CaaC", "energy_over_the_first_hollow_meV_per_cell": {"r²SCAN+rVV10": 66.75, "optB86b-vdW": 73.9, "LDA": 62.38, "HSE06-D3(BJ)": 110.18}, "spacing_A": {"r²SCAN+rVV10": 3.785, "rev-vdW-DF2": 3.675, "optB86b-vdW": 3.668, "LDA": 3.655}, "potential's_step_mV": {"r²SCAN+rVV10": 63.4, "rev-vdW-DF2": 86.9, "optB86b-vdW": 82.2, "LDA": 76.5, "HSE06-D3(BJ)": 37.1}, "upward_force_left_on_the_upper_layer_eV_per_A_per_cell": {"HSE06-D3(BJ)": -0.075}}}, "sliding_between_the_hollows": {"change_in_the_step_from_the_first_to_the_second_mV": {"r²SCAN+rVV10": -107.8, "rev-vdW-DF2": -135.5, "optB86b-vdW": -128.5, "LDA": -183.3, "HSE06-D3(BJ)": -95.4}, "half_the_change_in_polarisation_pC_per_m": {"r²SCAN+rVV10": 0.477, "rev-vdW-DF2": 0.6, "optB86b-vdW": 0.569, "LDA": 0.811, "HSE06-D3(BJ)": 0.422}, "methods_agree_on_that_change's_sign": "yes", "methods_agree_on_the_lower_hollow": "no", "barrier_from_the_lower_hollow_meV_per_cell": {"r²SCAN+rVV10": 14.47, "LDA": 18.46}, "barrier_from_the_lower_hollow_meV_per_A2": {"r²SCAN+rVV10": 1.332, "LDA": 1.724}, "barrier_from_the_higher_hollow_meV_per_cell": {"r²SCAN+rVV10": 14.12, "LDA": 13.73}, "largest_shear_stress_out_of_the_lower_hollow_MPa": {"r²SCAN+rVV10": 316.0, "optB86b-vdW": 402.0, "LDA": 456.0}}, "r²SCAN+rVV10_along_the_long_diagonal": {"shift_from_the_eclipsed_stacking_A": [0.0, 1.022, 2.045, 2.556, 3.067, 3.579, 4.09, 5.112], "energy_meV_per_cell": [66.75, 42.51, 0.0, 8.25, 14.1, 7.47, -0.35, 41.54], "spacing_A": [3.785, 3.49, 3.102, 3.176, 3.249, 3.206, 3.175, 3.491], "potential's_step_mV": [63.4, 113.0, 227.5, 196.1, 149.9, 126.1, 119.7, 96.2]}, "r²SCAN+rVV10_structure_in_the_second_hollow": {"cell_A": [[3.0674, -1.771, 0.0], [3.0674, 1.771, 0.0], [0.0, 0.0, 25.0]], "fractional_positions": {"S": "0.0000 0.0000 0.2921; 0.6667 0.6667 0.3913; 0.3333 0.3333 0.5183; 0.3333 0.3333 0.7064", "Pt": "0.3333 0.3333 0.3418", "Al": "0.6667 0.6667 0.5605; 0.6667 0.6667 0.6641"}}, "run_times": ["r²SCAN+rVV10 relaxation in VASP, 15 runs (3 to 7 atoms): 49 to 945 s each on 8 vCPUs (AMD EPYC, Intel Xeon).", "r²SCAN+rVV10 relaxation in VASP, 5 runs (7 atoms): 319 to 435 s each on 16 vCPUs (AMD EPYC).", "r²SCAN+rVV10 single point and bands in VASP, 2 runs (7 atoms): 133 to 163 s each on 16 vCPUs (Intel Xeon).", "r²SCAN+rVV10 single points in VASP, 2 runs (7 atoms): 338 to 528 s each on 8 vCPUs (AMD EPYC).", "rev-vdW-DF2 relaxation in VASP, 18 runs (3 to 7 atoms): 28 to 299 s each on 8 vCPUs (AMD EPYC, Intel Xeon).", "rev-vdW-DF2 single point and bands in VASP, 2 runs (7 atoms): 120 to 181 s each on 8 vCPUs (AMD EPYC).", "rev-vdW-DF2 single point and bands with spin–orbit coupling in VASP, 2 runs (7 atoms): 450 to 519 s each on 16 vCPUs (AMD EPYC).", "rev-vdW-DF2 single points in VASP, 2 runs (7 atoms): 253 to 255 s each on 8 vCPUs (AMD EPYC).", "optB86b-vdW relaxation in VASP, 18 runs (3 to 7 atoms): 30 to 281 s each on 8 vCPUs (AMD EPYC, Intel Xeon).", "optB86b-vdW single point and bands in VASP, 2 runs (7 atoms): 106 to 217 s each on 8 vCPUs (AMD EPYC).", "optB86b-vdW single points in VASP, 2 runs (7 atoms): 191 to 238 s each on 8 vCPUs (AMD EPYC, Intel Xeon).", "LDA relaxation in VASP, 18 runs (3 to 7 atoms): 16 to 642 s each on 8 vCPUs (AMD EPYC, Intel Xeon).", "LDA single point and bands in VASP, 2 runs (7 atoms): 61 to 90 s each on 8 vCPUs (AMD EPYC, Intel Xeon).", "LDA single points in VASP, 2 runs (7 atoms): 131 to 154 s each on 8 vCPUs (AMD EPYC, Intel Xeon).", "HSE06-D3(BJ) single point in VASP, 4 runs (7 atoms): 654 to 1,208 s each on 32 vCPUs (AMD EPYC, Intel Xeon).", "r²SCAN+rVV10 single points with spin in VASP, 2 runs (7 atoms): 236 to 240 s each on 8 vCPUs (AMD EPYC, Intel Xeon).", "r²SCAN+rVV10 single points of the layers, together and alone, in VASP, 2 runs (7 atoms): 221 to 239 s each on 8 vCPUs (AMD EPYC).", "r²SCAN+rVV10 relaxation in VASP (7 atoms): 233 s on 32 vCPUs (AMD EPYC)."]}